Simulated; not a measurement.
{"formula": "La7Pt2Au2", "space_group": "Imm2", "property": "plasma frequency and Fermi velocity", "method": {"name": "r²SCAN", "program": "The DFT code and BoltzTraP2 26.3.1", "known_error": "In our tests on 28 metals, its plasma frequencies missed the measured ones by 13% in the median and were mostly too high, most of all in the magnets Fe and FeSn, at 1.7 and 2.6 times the measured."}, "notes": ["BoltzTraP2 interpolated the bands from 744 irreducible k-points. The sums over the Fermi surface are at 300 K, without spin–orbit coupling. The plasma frequency is Drude's, unscreened. All electrons are taken to have one mean free path λ, which isn't calculated. Correlations that make electrons heavier are left out.", "These are the figures of the magnetic order that is given, and can change much with that order.", "The remaining notes are on the crystal's structure and ground state.", "r²SCAN can give a metal moments that are too large, or that the real one lacks, and can choose the wrong order."], "values": {"plasma_frequency_eV": 1.89, "rms_fermi_velocity_1e5_m_per_s": 2.09, "resistivity_times_mean_free_path_1e-16_ohm_m2": 31.0, "lowest_plasma_frequency_eV": 1.6, "highest_plasma_frequency_eV": 2.29, "resistivity_times_mean_free_path_along_best_axis_1e-16_ohm_m2": 21.8, "resistivity_times_mean_free_path_along_worst_axis_1e-16_ohm_m2": 39.5, "spin_polarisation_of_current_percent": 7}, "structure": {"cell": {"a": 4.082, "b": 16.436, "c": 10.041}, "sites": [["La", "2a", 0, 0, 0], ["La", "4d", 0, 0.1067, 0.3664], ["La", "4d", 0, 0.307, 0.581], ["La", "4d", 0, 0.384, 0.2178], ["Pt", "2a", 0, 0, 0.6295], ["Pt", "2b", 0, 0.5, 0.7136], ["Au", "4d", 0, 0.2382, 0.8717]], "relaxed_in": "r²SCAN", "starting_structure": "a calculated one from the Alexandria database"}, "ground_state": {"method": "r²SCAN", "program": "dft", "energy_above_hull_meV_per_atom": 43, "magnetic_order": "ferromagnetic", "kind_of_order_is_decided_in_this_method": false}, "notes_on_the_results": {"notes": ["The plasma frequency is 2.29 eV along a, 1.69 along b and 1.60 along c, with a root mean square of 1.89.", "The resistivity times λ is 21.8 × 10⁻¹⁶ Ω m² along a, 39.3 along c and 39.5 along b, with a harmonic mean of 31.0.", "The mean plasma frequency is 1.38 eV for the majority spin and 1.29 eV for the minority spin, which add in squares. In these sums the two spins have 0.52 and 0.43 states per eV and atom, with root-mean-square velocities of 2.06 and 2.12 × 10⁵ m/s. With one relaxation time, the current's spin polarisation is 7%, in favour of the majority spin."]}, "run_times": {"this_property": ["r²SCAN single point with band energies, 8 runs (11 atoms, 288 k-points, spin-polarised): from 1.8 min (bands at 48 k-points) to 4.6 min (bands at 320 k-points) on 16 vCPUs (AMD EPYC), summing to 28 min.", "BoltzTraP2, band interpolation and Boltzmann transport, 4 runs (11 atoms): from 6 s (17 bands, 123 irreducible k-points) to 10 s (18 bands, 744 irreducible k-points) on 4 vCPUs (Intel Xeon), summing to 30 s.", "Together these used 7.5 vCPU-hours."]}}